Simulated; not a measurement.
{"material": "amorphous SiO₂/largely crystalline HfO₂ with an oxide layer of 50% La and 50% Tm", "family": "dipole layers between amorphous silica and largely crystalline hafnia", "design": {"dopant": "La", "codopant": "Tm", "share": 50}, "added_cations_1e14_per_cm2": {"La": 3.63, "Tm": 3.63}, "method": "Learned potentials made this structure. NEP89 quenched the two films, and PET-MAD relaxed them, and then, with every mass set to 25 u, melted the middle of the stack at 5000 K, held it at 3200 K for 4.5 ps, cooled it to 1400 K in 9 ps and then to 100 K, and relaxed it. r²SCAN in our DFT code at 500 eV (PAW, Γ point, dipole correction) then relaxed it for up to 12 steps, towards 0.12 eV/Å. Atoms tagged 0 stayed where the potentials put them, and those tagged 2 moved as one body. The undoped stacks' and crystalline oxides' values were calculated beforehand in our DFT code, with the same PAW files. A threshold shift is the vacuum step of a blank, which is the same stack with a layer of HfO₂, less this stack's. The learned potential is poor for open 4f shells, so it melted Lu in place of Tm, and only the DFT relaxation tells the two apart. There Tm is trivalent, with its 4f electrons held in the core, so their levels are left out of the gap.", "check_against_measurements": "This method missed its check: for six elements, differences between mean shifts were 0.32 V off, where 0.25 was allowed and predicting no change gives 0.44. That supports a large change's direction, and not its size. The other quantities are unchecked. No measured shift was compared for Tm.", "limits": "There is no silicon channel, gate metal or fixed charge, and the layer was put at the interface by hand. The potentials have no explicit long-range electrostatics. PET-MAD's energies favour large dipoles more than r²SCAN's do, so it probably exaggerates differences between layers. The slab's free faces can set its gap. The melt's height is fixed by an assumed volume for each oxide, which the added thickness mostly repeats.", "note": "This is one small glass. Its step scatters from glass to glass by 0.6 to 1.2 V, depending on the layer, so only the mean of many is a prediction. A state's shares are as our DFT code divides it among the atoms, and another division would give other shares.", "caution": "Some of these results are doubtful; see the notes after them.", "zero_of_the_shifts": "The blank only adds HfO₂ to HfO₂, which should shift nothing, yet its vacuum step lies 0.26 ± 0.05 V from that of the stack with no layer, for an unknown cause. So the zero of these shifts is unsure by about that much, and those from the blank were mostly more negative than the measured ones.", "threshold_shift_of_all_cells_V": {"mean": -0.441, "standard_error": 0.075, "cells": 128, "mean_from_the_stack_with_no_layer": -0.177}, "r2SCAN": {"vacuum_step_hafnia_less_silica_eV": -1.959, "slab_gap_eV": 4.123, "highest_filled_state_shares": {"Si": 0.03, "O": 0.96, "Hf": 0.0, "Tm": 0.0, "La": 0.01}, "lowest_empty_state_shares": {"Si": 0.0, "O": 0.41, "Hf": 0.57, "Tm": 0.0, "La": 0.01}, "threshold_shift_V": 0.479, "largest_force_left_eV_per_angstrom": 0.103, "dopants": {"La": {"effective_coordination_number": 4.68, "oxygen_bond_angstrom": 2.376, "share_of_its_oxygens_on_Si": 0.68, "share_of_its_oxygens_on_Hf": 0.37}, "Tm": {"effective_coordination_number": 4.88, "oxygen_bond_angstrom": 2.196, "share_of_its_oxygens_on_Si": 0.59, "share_of_its_oxygens_on_Hf": 0.35}}, "Si_O_Si_bridges": 39, "oxygens_on_one_Si": 18, "O_O_bonds": 0}, "structure_from_the_learned_potentials": {"cell_angstrom": [10.5, 10.5, 29.0], "elements": "Si O Si O O O O O O Si O O Si O O O Si O O O Si O O O Si O O O O O Si O Si Si Si Si Si Si O O O O O Si Si O O O Si O O Si O Si Si O O Si O Si O O O O Si O O O O O Si O O Hf O O O O O O O O Hf Hf O Hf O O Hf O O O O O O O O O Hf Hf Hf Hf Hf Hf Hf O Hf O O O O O Hf Hf Hf Hf O O O Hf O O O Hf O O O Hf O O O O O Hf Hf O O O O Hf O Hf O O O O Tm O O O La O Tm O O O Tm La La Tm O O O La", "tags": "00101001100001000111111100000101000011100011011011010110011001000110111021122122111211212121211222121211122111121121221122221122221212211212122111111111111111111111", "positions_angstrom": [[4.132, 8.754, 5.793], [2.688, 8.373, 5.091], [8.264, 0.757, 12.535], [7.721, 10.191, 6.154], [6.973, 10.438, 11.905], [3.812, 10.216, 6.401], [1.936, 1.716, 5.912], [1.92, 3.555, 9.59], [5.117, 6.616, 14.435], [5.612, 3.394, 6.505], [0.353, 2.418, 8.001], [10.269, 0.332, 6.507], [8.254, 7.881, 8.328], [9.179, 3.003, 10.158], [8.756, 3.938, 7.764], [3.432, 5.638, 8.211], [9.342, 2.672, 8.595], [2.124, 1.252, 10.782], [2.305, 9.029, 12.181], [6.222, 1.34, 9.931], [5.382, 7.966, 13.528], [6.676, 3.828, 10.548], [8.052, 2.404, 12.394], [1.67, 6.092, 9.969], [0.407, 1.832, 6.463], [3.043, 1.366, 8.181], [9.001, 9.326, 8.311], [4.945, 4.82, 6.082], [0.233, 7.231, 5.413], [0.519, 4.477, 11.596], [9.237, 6.753, 5.851], [3.282, 8.013, 9.769], [8.638, 3.799, 6.137], [2.546, 6.866, 8.836], [3.883, 5.871, 6.656], [1.753, 7.31, 5.938], [1.922, 4.671, 10.762], [5.184, 3.643, 15.914], [4.617, 7.773, 12.098], [9.83, 2.774, 5.636], [2.514, 5.866, 5.761], [5.71, 3.415, 8.109], [10.242, 2.911, 14.619], [3.605, 8.716, 11.216], [7.04, 8.724, 5.935], [5.91, 4.806, 16.832], [9.527, 0.12, 11.789], [8.46, 1.379, 8.117], [5.714, 2.859, 9.619], [0.062, 5.523, 13.996], [4.424, 7.41, 6.681], [10.107, 5.491, 12.416], [5.634, 8.903, 5.131], [8.117, 3.583, 11.242], [10.26, 4.415, 15.208], [9.16, 6.843, 7.474], [8.917, 5.226, 5.423], [2.755, 2.155, 9.618], [7.951, 7.355, 9.779], [3.354, 1.25, 6.612], [6.888, 8.104, 7.457], [3.046, 4.532, 11.903], [7.098, 3.296, 5.84], [4.581, 2.198, 6.101], [8.854, 0.055, 7.267], [8.672, 4.662, 15.552], [4.196, 2.793, 10.093], [1.863, 7.658, 7.558], [8.586, 4.914, 12.086], [4.514, 10.035, 10.895], [5.593, 0.657, 11.305], [8.114, 7.74, 5.188], [9.099, 1.458, 23.854], [6.955, 1.469, 18.194], [7.017, 7.822, 13.365], [6.29, 1.455, 23.905], [9.1, 4.96, 23.852], [5.381, 7.593, 16.965], [1.36, 3.206, 22.093], [3.855, 8.456, 23.856], [7.967, 8.53, 16.432], [10.394, 5.213, 19.423], [9.479, 10.13, 19.705], [10.394, 10.204, 23.481], [5.216, 2.16, 16.58], [3.939, 3.352, 19.824], [3.85, 1.462, 23.85], [5.071, 5.216, 19.752], [7.727, 1.457, 22.382], [8.063, 3.319, 18.26], [3.891, 6.705, 21.896], [2.883, 10.492, 18.004], [9.106, 8.458, 23.855], [10.257, 7.08, 12.177], [5.704, 2.84, 19.153], [3.847, 4.96, 23.856], [6.289, 4.956, 23.906], [3.885, 3.213, 21.896], [6.727, 4.751, 18.734], [5.144, 6.706, 23.481], [3.901, 6.466, 16.091], [2.479, 4.958, 22.38], [9.388, 3.138, 19.769], [9.168, 6.807, 19.813], [3.715, 6.765, 19.76], [6.61, 3.207, 22.092], [10.397, 6.707, 23.477], [0.75, 4.931, 16.368], [8.056, 10.173, 18.295], [0.155, 1.33, 20.178], [0.26, 2.991, 18.26], [9.136, 3.205, 21.898], [1.419, 4.715, 18.204], [1.44, 1.374, 18.621], [7.727, 4.957, 22.381], [3.937, 10.006, 19.641], [9.139, 10.205, 21.897], [1.04, 4.957, 23.903], [7.673, 6.582, 18.34], [6.733, 8.556, 18.267], [1.04, 1.456, 23.909], [6.296, 8.458, 23.907], [6.613, 10.206, 22.089], [5.14, 3.207, 23.479], [2.917, 6.207, 17.95], [8.011, 4.878, 20.327], [6.615, 6.708, 22.095], [5.147, 10.205, 23.48], [1.363, 10.207, 22.093], [3.89, 10.203, 21.898], [10.345, 8.327, 19.526], [9.14, 6.708, 21.895], [7.918, 1.428, 16.455], [2.482, 8.458, 22.382], [2.476, 1.457, 22.382], [3.002, 1.422, 20.209], [5.564, 10.42, 18.406], [1.366, 6.708, 22.087], [4.952, 9.315, 14.303], [10.39, 3.205, 23.482], [2.931, 1.634, 14.193], [7.732, 8.457, 22.383], [1.047, 8.455, 23.904], [2.684, 8.485, 20.241], [2.747, 3.126, 18.228], [3.785, 4.386, 15.499], [9.233, 10.204, 16.096], [0.054, 0.14, 17.852], [7.854, 8.474, 20.209], [8.043, 1.499, 20.114], [1.196, 0.815, 12.802], [2.577, 7.564, 15.271], [4.041, 3.236, 13.246], [5.14, 1.7, 12.401], [5.113, 8.216, 19.571], [0.343, 9.607, 14.489], [1.242, 7.932, 13.727], [7.313, 6.605, 15.52], [8.402, 8.383, 11.624], [8.017, 2.672, 14.792], [8.369, 0.588, 14.119], [5.975, 3.51, 14.482], [2.572, 4.944, 20.232], [3.961, 0.243, 15.71]]}, "structure_after_r2SCAN": {"cell_angstrom": [10.5, 10.5, 29.0], "elements": "Si O Si O O O O O O Si O O Si O O O Si O O O Si O O O Si O O O O O Si O Si Si Si Si Si Si O O O O O Si Si O O O Si O O Si O Si Si O O Si O Si O O O O Si O O O O O Si O O Hf O O O O O O O O Hf Hf O Hf O O Hf O O O O O O O O O Hf Hf Hf Hf Hf Hf Hf O Hf O O O O O Hf Hf Hf Hf O O O Hf O O O Hf O O O Hf O O O O O Hf Hf O O O O Hf O Hf O O O O Tm O O O La O Tm O O O Tm La La Tm O O O La", "tags": "00101001100001000111111100000101000011100011011011010110011001000110111021122122111211212121211222121211122111121121221122221122221212211212122111111111111111111111", "positions_angstrom": [[4.132, 8.754, 5.793], [2.688, 8.373, 5.091], [8.32, 0.62, 12.33], [7.721, 10.191, 6.154], [7.042, 10.299, 11.695], [3.812, 10.216, 6.401], [1.936, 1.716, 5.912], [1.99, 3.579, 9.489], [5.101, 6.278, 14.188], [5.612, 3.394, 6.505], [0.353, 2.418, 8.001], [10.269, 0.332, 6.507], [8.254, 7.881, 8.328], [9.167, 2.968, 10.15], [8.756, 3.938, 7.764], [3.432, 5.638, 8.211], [9.342, 2.672, 8.595], [2.14, 1.308, 10.801], [2.383, 8.911, 12.123], [6.193, 1.279, 9.803], [5.417, 7.669, 13.36], [6.653, 3.756, 10.565], [8.066, 2.255, 12.32], [1.659, 6.104, 9.966], [0.407, 1.832, 6.463], [3.043, 1.366, 8.181], [9.001, 9.326, 8.311], [4.945, 4.82, 6.082], [0.233, 7.231, 5.413], [0.482, 4.364, 11.437], [9.237, 6.753, 5.851], [3.308, 8.012, 9.69], [8.638, 3.799, 6.137], [2.546, 6.866, 8.836], [3.883, 5.871, 6.656], [1.753, 7.31, 5.938], [1.913, 4.65, 10.692], [5.217, 3.308, 15.699], [4.674, 7.589, 11.917], [9.83, 2.774, 5.636], [2.514, 5.866, 5.761], [5.71, 3.415, 8.109], [10.338, 2.63, 14.342], [3.669, 8.622, 11.146], [7.04, 8.724, 5.935], [5.868, 4.471, 16.659], [9.588, 0.041, 11.562], [8.46, 1.379, 8.117], [5.707, 2.818, 9.595], [0.108, 5.309, 13.887], [4.424, 7.41, 6.681], [10.11, 5.333, 12.328], [5.634, 8.903, 5.131], [8.092, 3.489, 11.23], [10.363, 4.104, 15.009], [9.16, 6.843, 7.474], [8.917, 5.226, 5.423], [2.772, 2.16, 9.606], [7.956, 7.302, 9.76], [3.354, 1.25, 6.612], [6.888, 8.104, 7.457], [2.988, 4.533, 11.876], [7.098, 3.296, 5.84], [4.581, 2.198, 6.101], [8.854, 0.055, 7.267], [8.799, 4.311, 15.448], [4.21, 2.775, 10.147], [1.863, 7.658, 7.558], [8.57, 4.789, 12.106], [4.547, 9.943, 10.813], [5.648, 0.539, 11.178], [8.114, 7.74, 5.188], [9.061, 1.011, 23.611], [6.925, 1.04, 17.957], [7.052, 7.545, 13.241], [6.252, 1.009, 23.661], [9.062, 4.514, 23.609], [5.386, 7.186, 16.727], [1.322, 2.76, 21.85], [3.817, 8.01, 23.612], [7.969, 8.084, 16.211], [10.365, 4.795, 19.178], [9.435, 9.7, 19.467], [10.356, 9.758, 23.238], [5.295, 1.827, 16.361], [3.92, 2.904, 19.589], [3.812, 1.016, 23.607], [5.038, 4.763, 19.557], [7.689, 1.011, 22.138], [8.025, 2.9, 18.025], [3.853, 6.259, 21.652], [2.838, 10.067, 17.772], [9.067, 8.012, 23.612], [10.294, 6.913, 12.099], [5.69, 2.401, 18.961], [3.809, 4.514, 23.613], [6.251, 4.509, 23.662], [3.846, 2.767, 21.652], [6.692, 4.325, 18.533], [5.106, 6.26, 23.238], [3.905, 6.095, 15.869], [2.44, 4.512, 22.136], [9.353, 2.724, 19.52], [9.138, 6.376, 19.57], [3.707, 6.333, 19.527], [6.572, 2.761, 21.849], [10.358, 6.26, 23.234], [0.914, 4.526, 16.141], [8.015, 9.744, 18.061], [0.121, 0.906, 19.951], [0.24, 2.581, 18.029], [9.098, 2.759, 21.655], [1.437, 4.287, 18.01], [1.395, 0.95, 18.395], [7.688, 4.511, 22.138], [3.89, 9.564, 19.382], [9.101, 9.759, 21.654], [1.002, 4.511, 23.659], [7.637, 6.15, 18.125], [6.715, 8.123, 18.019], [1.001, 1.01, 23.665], [6.258, 8.012, 23.664], [6.575, 9.76, 21.846], [5.101, 2.761, 23.236], [2.939, 5.773, 17.73], [7.994, 4.442, 20.097], [6.577, 6.262, 21.851], [5.109, 9.759, 23.236], [1.325, 9.761, 21.85], [3.851, 9.757, 21.655], [10.304, 7.904, 19.303], [9.101, 6.262, 21.652], [7.948, 1.013, 16.26], [2.444, 8.012, 22.138], [2.438, 1.011, 22.139], [2.954, 0.976, 19.977], [5.513, 9.997, 18.146], [1.328, 6.262, 21.844], [4.99, 9.003, 14.151], [10.352, 2.759, 23.238], [2.988, 1.39, 14.044], [7.693, 8.011, 22.139], [1.008, 8.009, 23.661], [2.654, 8.041, 20.0], [2.742, 2.683, 17.991], [3.812, 4.011, 15.242], [9.211, 9.789, 15.868], [0.008, -0.278, 17.638], [7.817, 8.039, 19.979], [8.01, 1.066, 19.874], [1.164, 0.679, 12.756], [2.62, 7.288, 15.153], [4.04, 3.064, 13.046], [5.254, 1.546, 12.322], [5.076, 7.78, 19.309], [0.337, 9.311, 14.33], [1.336, 7.686, 13.571], [7.311, 6.169, 15.284], [8.483, 8.263, 11.593], [8.072, 2.367, 14.68], [8.443, 0.321, 13.896], [6.088, 3.282, 14.321], [2.532, 4.492, 19.992], [3.978, -0.073, 15.517]]}, "notes_on_the_results": {"known_limit": "Where our DFT code holds a lanthanide's 4f shell in the core, it uses pslibrary's PAW files with an added f projector. That projector was set by agreement with VASP, so a repeat in VASP isn't wholly independent. "}, "run_times": ["melt and quench of 2 cells with the learned potential PET-MAD, 64 runs (164 atoms): 2,121 to 5,505 s each on 4 vCPUs (AMD EPYC, Intel Xeon).", "r²SCAN relaxation in our DFT code, 128 runs (164 atoms): 119 to 1,366 s each on 16 vCPUs (AMD EPYC, Intel Xeon).", "HSE06 single point in our DFT code, 4 runs (164 atoms): 464 to 1,400 s each on 16 vCPUs (AMD EPYC, Intel Xeon)."]}